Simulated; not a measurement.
{"formula": "CoHf6Cl15", "space_group": "Im-3m", "property": "relaxed structure and formation energy", "method": {"name": "r²SCAN", "program": "dft", "known_error": "On oxides and halides in our tests, it missed measured formation enthalpies by 0.07 eV per atom and volumes by 1% on average. Its competing phases and elements may have used any of our builds. Put on one zero, their energies agreed within 0.13 meV per atom in nine of ten, but about one magnetic run in fifty ended in another state."}, "notes": ["A learned potential took the relaxation's first steps, and DFT finished it. No distortion of lower symmetry was looked for, except any that an order of spins or orbitals brings, so the crystal may be unstable against one.", "The values with spin–orbit coupling rest on a further run, with no atom moved. All the others leave it out.", "The hull is built from a list of measured and predicted phases of these elements, in the same method. Most of those were relaxed by a learned potential and then loosely by DFT, which in a few left the potential's cell as it was.", "In our tests the cohesive energies of 22 transition metals missed by 0.4 eV per atom on average, and a compound carries its elements' errors in proportion.", "A label such as Cl1 counts that element's sites, in the structure's order.", "Our list of phases has no other structure of this formula, so none was compared.", "The gap of a halide in r²SCAN is typically 25 to 35% too narrow, by our tests.", "With spin–orbit coupling a gap in r²SCAN is usually too narrow, so it needn't be nearer the real one than the gap without."], "caution": "Some of these results are doubtful; see the notes after them.", "structure": {"cell": {"a": 10.17}, "sites": [["Co", "2a", 0, 0, 0], ["Hf", "12e", 0.2373, 0, 0], ["Cl", "6b", 0, 0.5, 0.5], ["Cl", "24h", 0, 0.2482, 0.2482]], "relaxed_in": "r²SCAN", "before_relaxation": {"source": "a guess, made by putting other elements into another crystal's structure, and relaxing or resizing it with learned potentials", "space_group": "Im-3m", "cell": {"a": 10.117}, "sites": [["Co", "2a", 0, 0, 0], ["Hf", "12e", 0.2376, 0, 0], ["Cl", "6b", 0, 0.5, 0.5], ["Cl", "24h", 0, 0.2485, 0.2485]]}}, "values": {"formation_energy_eV_per_atom": -1.943, "energy_above_hull_meV_per_atom": 0, "cohesive_energy_eV_per_atom": 4.78, "band_gap_eV": 1.56, "gap_is_direct": true, "least_direct_gap_eV": 1.56, "density_g_per_cm3": 5.25, "volume_Å3_per_atom": 23.91, "magnetic_order": "none", "formation_energy_with_spin_orbit_eV_per_atom": -1.939, "band_gap_with_spin_orbit_eV": 1.44, "least_direct_gap_with_spin_orbit_eV": 1.44, "dimensions_of_bonding": 3, "is_polar": false, "nearest_neighbours_Å": {"Co–Hf": 2.41, "Hf–Cl": 2.53}, "neighbours": {"Co": "6 Hf at 2.41 Å [octahedron]", "Hf": "1 Co at 2.41 Å and 5 Cl (4 at 2.53 and 1 at 2.67 Å)", "Cl1": "2 Hf at 2.67 Å (180° apart)", "Cl2": "2 Hf at 2.53 Å (85° apart)"}, "shortest_distances_of_other_pairs_Å": {"Hf–Hf": 3.41}, "lowest_mixture_of_other_formulas": [{"formula": "HfCl4", "space_group": "P2/c", "share_of_atoms": 0.758, "formation_energy_eV_per_atom": -2.112, "structure_is_from": "the Materials Project"}, {"formula": "HfCl", "space_group": "R-3m", "share_of_atoms": 0.151, "formation_energy_eV_per_atom": -1.477, "structure_is_by_analogy": true}, {"formula": "HfCo", "space_group": "Pm-3m", "share_of_atoms": 0.091, "formation_energy_eV_per_atom": -0.412, "structure_is_from": "the Materials Project"}], "energy_above_that_mixture_meV_per_atom": -81}, "notes_on_the_results": {"notes": ["Through its 5 Cl, Hf shares corners with 5 Hf (Hf–Cl–Hf 85 to 180°). That count leaves out Co.", "The formation energy is relative to ferromagnetic fcc Co (lower in r²SCAN than its usual form), hcp Hf and Cl₂ molecules.", "The relaxed crystal is itself among the listed phases, one built by analogy with a form of CoZr₆Cl₁₅.", "No lower state came from starting with parallel or opposed spins.", "The band gap is direct, at Γ.", "Its band edges weren't searched for again with spin–orbit coupling, so its gap with that may be too wide."]}, "run_times": {"relaxation_and_ground_state": ["The learned potential PET-OMat, first guess at the structure, which DFT may not use (22 atoms): 10 s on 4 vCPUs (Intel Xeon).", "r²SCAN single point, 5 runs (22 atoms): from 11 s (3×3×3 k-mesh, light settings) to 28 s (32 k-points, spin-polarised, light settings) on 4 vCPUs (Intel Xeon), summing to 97 s.", "r²SCAN single point, 2 runs (44 atoms, 16 k-points, spin-polarised, light settings): 35 to 47 s each on 16 vCPUs (Intel Xeon).", "r²SCAN relaxation (22 atoms, 3×3×3 k-mesh, 5 steps): 21 s on 4 vCPUs (Intel Xeon).", "r²SCAN single point with band energies (22 atoms, 3×3×3 k-mesh, bands at 22 k-points): 16 s on 16 vCPUs (Intel Xeon).", "r²SCAN single point with band energies (22 atoms, 3×3×3 k-mesh, bands at 2 k-points): 12 s on 4 vCPUs (Intel Xeon).", "r²SCAN+SOC single point with band energies (22 atoms, 3×3×3 k-mesh, bands at 7 k-points): 21 s on 16 vCPUs (Intel Xeon).", "Together these used 41 vCPU-minutes."]}}